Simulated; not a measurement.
{"formula": "AuSe2O5", "space_group": "C2/c", "property": "electric field gradients and quadrupole couplings", "method": {"name": "r²SCAN+rVV10", "program": "dft", "known_error": "These runs use the DFT code's usual PAW data, as the ground state did."}, "notes": ["The gradients are for atoms at rest. Vzz is the tensor's principal value of largest size. A coupling is the size of eQVzz/h, for the isotope's tabulated quadrupole moment Q (Stone, IAEA, INDC(NDS)-0833, 2021). A site's number counts its element's sites in the structure's order.", "Spin–orbit coupling is left out, which can move the gradients at and beside Au. In our tests it moved some heavy elements' by next to nothing, and Bi's in Bi₂Se₃ by over half.", "The gradients are those of the magnetic state, whose order, uneven filling of the orbitals or slight distortion can give a site a gradient or an asymmetry that the structure's symmetry forbids. Where it makes a site's atoms differ, the largest is given. An NQR line leaves out the hyperfine field of that order, which would split it.", "The remaining notes are on the crystal's structure and ground state.", "Without a U, the gap in r²SCAN+rVV10 of a compound with moments on an open d shell can be several times too narrow.", "r²SCAN+rVV10 can choose the wrong magnetic order, or give one to a crystal that really has none."], "values": {"sites": {"Au": {"Vzz_1e21_V_per_m2": 20.1, "asymmetry": 0.12, "Vzz_axis": "at 87° to its shortest bond (to O)", "isotope": "197Au", "quadrupole_coupling_size_MHz": 265, "highest_NQR_line_MHz": 133}, "Se": {"Vzz_1e21_V_per_m2": -38.3, "asymmetry": 0.52}, "O1": {"Vzz_1e21_V_per_m2": 16.9, "asymmetry": 0.64, "isotope": "17O", "quadrupole_coupling_size_MHz": 10.5, "highest_NQR_line_MHz": 2.94}, "O2": {"Vzz_1e21_V_per_m2": 14.4, "asymmetry": 0.53, "isotope": "17O", "quadrupole_coupling_size_MHz": 8.93, "highest_NQR_line_MHz": 2.55}, "O3": {"Vzz_1e21_V_per_m2": 14.4, "asymmetry": 0.52, "isotope": "17O", "quadrupole_coupling_size_MHz": 8.9, "highest_NQR_line_MHz": 2.55}}}, "structure": {"cell": {"a": 12.244, "b": 5.807, "c": 7.086, "beta": 108.6}, "sites": [["Au", "4a", 0, 0, 0], ["Se", "8f", 0.1417, 0.4188, 0.326], ["O", "4e", 0, 0.5493, 0.25], ["O", "8f", 0.1324, 0.2423, 0.511], ["O", "8f", 0.1332, 0.2438, 0.1329]], "relaxed_in": "r²SCAN+rVV10", "starting_structure": "a guess, made by putting other elements into another crystal's structure, and relaxing or resizing it with learned potentials"}, "ground_state": {"method": "r²SCAN+rVV10", "program": "dft", "energy_above_hull_meV_per_atom": 56, "magnetic_order": "antiferromagnetic"}, "notes_on_the_results": {"notes": ["Among the atoms of Au, Vzz lies along 2 different directions.", "By Löwdin's projections in the DFT code, Au's d orbitals hold 9.33 electrons, and dxy + dx²−y² − (dxz + dyz)/2 − dz² is −0.40, with z along the axis of Vzz. These counts move charge from anions to cations, so they compare only between sites with like neighbours, and to about 0.03 electron. A positive imbalance makes Vzz more positive, but uneven p orbitals, which aren't counted, often outweigh it.", "The gradient at Au is less sure than the known error says. Those of linear gold(I) were 11 to 38% too small, and those of square-planar gold(III) up to 1.9 mm/s off, most of all where the measured one is near zero."]}, "run_times": {"this_property": ["r²SCAN+rVV10 single point with electric field gradients (32 atoms, 105 k-points, spin-polarised): 42 s on 16 vCPUs (Intel Xeon).", "r²SCAN+rVV10 single point (32 atoms, 105 k-points, spin-polarised): 50 s on 16 vCPUs (AMD EPYC).", "Together these used 25 vCPU-minutes."]}}